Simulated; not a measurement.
{"formula": "VRh5Zn2", "space_group": "I4/mmm", "property": "optical response and colour of a metal", "method": {"name": "r²SCAN", "program": "dft", "known_error": "In our tests on 21 metals, its reflectance near 633 nm missed the measured one by 4 percentage points in the median, but by 19 to 28 in copper, TiN and AuAl₂, and in an earlier test by 38 in VN."}, "notes": ["The spectrum is that of independent particles, without local fields or spin–orbit coupling. The free electrons' damping isn't calculated, but taken as 0.1 eV. The transitions between bands are smeared by 0.1 eV, and their lifetimes, which would smooth peaks and dips, are left out.", "A reflectance is a flat surface's at normal incidence, and the colour is that of its mirror reflection in daylight. They and ε are means over polarisations. The film is free-standing and has that mean ε, and the sunlight is AM1.5G. The sphere is far smaller than the wavelength, and a value for a range is a mean over photon energy.", "The lowest plasmon is taken as the first energy at which ε₁ rises through zero with an ε₂ under 2, or under 5 if that zero is sharp. The strongest peak of energy loss can lie far higher. Over 8 eV ε₁ often grazes zero, so the plasmon can be many eV wide, and another zero could have counted. Its energy hasn't been tested against measurement."], "structure": {"cell": {"a": 3.906, "c": 14.062}, "sites": [["V", "2a", 0, 0, 0], ["Rh", "2b", 0, 0, 0.5], ["Rh", "8g", 0, 0.5, 0.1253], ["Zn", "4e", 0, 0, 0.2499]], "relaxed_in": "r²SCAN", "starting_structure": "a calculated one from the Alexandria database"}, "values": {"unscreened_plasma_energy_of_free_electrons_eV": 4.13, "least_unscreened_plasma_energy_over_polarisations_eV": 4.06, "polarisation_of_plasmon_and_onset": "none, as they are those of the mean ε", "lowest_plasmon_eV": 21.69, "interband_onset_eV": null, "reflectance_percent": {"450 nm": 72, "550 nm": 70, "633 nm": 69, "650 nm": 70}, "permittivity_at_633_nm": {"ε1": -11, "ε2": 43}, "interband_ε2": {"0.5 eV": 68, "0.75 eV": 80, "1 eV": 73, "1.25 eV": 65, "1.5 eV": 65, "2 eV": 42, "3 eV": 18, "5 eV": 5.6}, "plasmonic_quality_−ε1/ε2_at_633_nm": 0.26, "colour_CIELAB": {"L*": 87, "a*": 0, "b*": -2, "C*": 2}, "sunlight_absorbed_by_an_opaque_piece_percent": 29, "daylight_through_a_10_nm_film_percent": 9, "width_of_hyperbolic_range_eV": 0.0, "absorption_of_a_small_sphere_in_water_um2_per_um3": {"400 to 700 nm": 7.7, "700 to 1350 nm": 2.2}, "mean_interband_ε2_from_800_to_2500_nm": 71}, "ground_state": {"method": "r²SCAN", "program": "dft", "energy_above_hull_meV_per_atom": 33, "magnetic_order": "none"}, "notes_on_the_results": {"notes": ["The free electrons' plasma energy is 4.13 eV (4.1 across c and 4.3 along c). The mean ε₁ first rises through zero at 0.46 eV, but with an ε₂ of 85 that is too damped to count as a plasmon. The lowest zero that is sharp, or has little loss, is the plasmon at 21.69 eV.", "Up to 8 eV, the mean ε₂ of the transitions between bands has a local peak of 80 at 0.8 eV. It is already over 1 at 0.3 eV, the lowest energy that is looked at, so no onset is given. A clear window, in which it stays under 1 just above the plasmon, is looked for only where the plasmon lies under 5 eV.", "The absorption of a small sphere of it in water has no strong, clear peak between 0.5 and 5 eV, but rises to 91 μm² per μm³ by 5 eV. The sphere's plasmon needs ε₁ near −3.5 and a small ε₂.", "From 1.04 eV to 1.49 eV, ε₁ is negative for one polarisation and positive for another. But to count as hyperbolic it has to be larger in size than ε₂ in both, and no such range is 0.05 eV wide. Within that stretch it comes nearest at 1.40 eV, where ε is 10 + 69i across c and −12 + 74i along c."]}, "run_times": {"this_property": ["r²SCAN single point with independent-particle optics (8 atoms, 512 k-points, 127 bands, k·p interpolation between the k-points): 77 s on 4 vCPUs (AMD EPYC)."]}}